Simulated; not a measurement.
{"formula": "NiPt", "space_group": "Pmc2_1", "property": "Bader charges", "method": {"name": "r²SCAN, with Bader's analysis of the density", "program": "our DFT code", "known_error": "In our tests on over 100 crystals, our DFT code's and VASP's mean charges of an element differed by 0.01 e in the median, and by about 0.3 e at most, in perchlorates, where our DFT code's match a calculation with all the electrons."}, "notes": ["Sites are numbered by element in the order of the structure's list, and are given only where an element's atoms differ by 0.05 e or more.", "A Bader charge is not an oxidation state: in a salt it's usually smaller, and in an alloy it also counts how the atoms share the space.", "Our own script averages the atoms' charges, and gives any maximum of the density on a bond between two like atoms of a non-metal or metalloid to those atoms.", "Electrons between the atoms, as in an electride, count as an atom's unless the density has a maximum there.", "The values leave out spin–orbit coupling.", "The remaining notes are on the crystal's structure and ground state.", "r²SCAN can give a metal moments that are too large, or that the real one lacks, and can choose the wrong order."], "caution": "The crystal's structure or ground state is in some doubt; see the notes after the results.", "structure": {"cell": {"a": 3.774, "b": 7.939, "c": 5.287}, "sites": [["Ni", "2a", 0, 0.0064, 0], ["Ni", "2a", 0, 0.3253, 0.0188], ["Ni", "2b", 0.5, 0.1617, 0.7645], ["Pt", "2a", 0, 0.3185, 0.5274], ["Pt", "2b", 0.5, 0.1535, 0.2519], ["Pt", "2b", 0.5, 0.4924, 0.7814]], "relaxed_in": "r²SCAN", "starting_structure": "a calculated one from the Alexandria database"}, "values": {"mean_charges_e": {"Ni": 0.37, "Pt": -0.37}, "charges_of_unlike_sites_e": {"Ni1": 0.3, "Ni2": 0.43, "Ni3": 0.38, "Pt1": -0.32, "Pt2": -0.53, "Pt3": -0.26}, "mean_basin_volumes_Å3": {"Ni": 10.2, "Pt": 16.2}}, "ground_state": {"method": "r²SCAN", "program": "our DFT code", "energy_above_hull_meV_per_atom": 39, "magnetic_order": "ferromagnetic"}, "notes_on_the_results": {"notes": ["The remaining notes are on the crystal's structure and ground state.", "The crystal lies 39 meV per atom above another structure of this formula, one from the Materials Project in space group P4/mmm."]}, "run_times": {"this_property": ["Our DFT code, r²SCAN single point with Bader charges (12 atoms, 560 k-points, spin-polarised): 3.3 min on 16 vCPUs (AMD EPYC)."]}}